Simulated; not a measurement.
{"subject": "Diffusion of P along the Σ11 (113)[1-10] symmetric tilt boundary of Mo (bcc)", "series": ["Solutes and the host's own atoms diffusing along the Σ11 (113)[1-10] symmetric tilt boundary of Mo (bcc), in which the moving element changes", "Diffusion of P along grain boundaries of Mo (bcc), in which the boundary changes", "Diffusion of P along the Σ11 (113)[1-10] symmetric tilt boundary of metals, in which the host changes"], "method": "Plane-wave PAW r²SCAN, at a cutoff of 450 eV, with no spin–orbit coupling, zero-point energy, tunnelling or entropy. The periodic cell has 168 sites and one defect, 10.0 Å from its images. Its size is fixed, as are the atoms at its second boundary, 13.6 Å away. The perfect crystal's cell has 128 sites, and meshes that are about as dense. A learned potential proposed the defect's forms and the hops between them, some of several atoms at once, within about 4.5 Å of the boundary. An optimiser of ours then relaxed on r²SCAN's forces the forms that might be lowest, and the forms and saddles of the lowest routes, aiming at 0.03 eV/Å, on 4 k-points and with a Gaussian smearing of 0.25 eV. Those runs had no spin. It passed by those of the host's hops that the potential, corrected by the case's DFT results, put about 0.3 eV or more under their route's top. Hops in which atoms pass from site to site in a ring round the cell were left out. Each relaxed hop was traced from end to end, in steps that move no atom by more than about 1 Å, so a short one may have no points but its ends and its top. No frequencies were calculated. Each energy is a single point on 22 k-points, with a search for lower electronic states, extrapolated from a smearing of 0.15 eV. There the program solves a few k-points and interpolates to the rest, and the search's trials take a coarser mesh. The other methods are such single points on r²SCAN's deciding structures, on 22 k-points, scaled to their own volume of Mo: PBEsol (300 eV, lengths × 0.9932) and RPBE (300 eV, lengths × 1.008). Lengths, charges and moments are r²SCAN's. A route is a chain of hops that carries P on without end, at least partly along the named direction, and its migration barrier is its highest point over that defect's lowest form. A guest and its vacancy or extra atom travel together, within about half the cell's width, so routes on which they part are left out. Each activation energy counts from the lowest state in its own cell, so where the boundary binds the mover it can have a higher one than the crystal and still carry more. An activation energy adds the cost of forming that defect from the lowest state of P in the same cell, with the host's atoms taken from or given to the perfect crystal.", "known_errors": "In random cases without a gap, a second search, twice as hard and on another potential, changed the easiest direction's value by 0.03 eV on average (2% of the mean value), and by over 0.1 eV in 4 of 32, and the other direction's by 0.02 eV on average (1% of the mean value), and by over 0.1 eV in 3 of 32. In tests, mostly of metals' grain boundaries, a new search in a cell of about twice the area changed the easiest direction's value by 0.15 eV on average (8% of the mean value), and by over 0.1 eV in 7 of 12, and the other direction's by 0.13 eV on average (6% of the mean value), and by over 0.1 eV in 3 of 11. One ordered boundary or interface at 0 K isn't a real one, which is more disordered and has many routes.", "lab_check": "This sort missed its lab check, of activation energies in metals. Differences between guests in one metal were off by 0.41 eV, or 148% of their measured size. Differences between metals' self-diffusion were off by 0.50 eV, or 54% of their measured size. Most guests' measurements are of the triple product, which includes segregation, and were compared with the route's top over the guest in the perfect crystal. The median of three of our higher-energy boundaries stood for a polycrystal. Each was taken in its easiest direction, though a real polycrystal needs the harder ones too.", "clean_boundary": {"method": "r²SCAN", "crystal": "bcc", "sigma": 11, "disorientation_deg": 50.48, "energy_J_m2": 2.032, "excess_volume_A": 0.28, "work_of_separation_J_m2": 4.6, "roomiest_hole_radius_A": 2.22, "roomiest_hole_radius_in_the_bulk_A": 1.76, "repeat_in_coincidence_cells": 1, "found_by": "A search of 5,109 trials on interatomic potentials, ranked by the learned PET-MAD, varied the grains' slide, the boundary's number of atoms and its repeat, at the crystal's composition. r²SCAN relaxed the lowest candidates, and this is the lowest of those that ended soundly, or the simplest that ties with it."}, "doubts": ["Some of these results are doubtful; see the notes after them."], "in_the_perfect_crystal": [{"defect": "P on a site", "searched": {"PET-MAD": {"starts": 5, "forms": 1}, "r²SCAN": {"forms": 1}}, "forms": [{"form": "A", "P": {"neighbours_A": {"Mo": [2.72, 2.72, 2.72, 2.72, 2.72, 2.72, 2.72, 2.72, 3.14, 3.14, 3.14, 3.14, 3.14, 3.14]}, "next_atom_beyond_those_A": 4.45, "Voronoi_volume_A3": 15.5, "from_the_nearest_Mo_site_A": 0.0, "Bader_charge_e": -1.04}, "over_the_lowest_form_eV": {"r²SCAN": 0.0}}], "lowest_form_over_the_lowest_state_of_P_here_eV": {"r²SCAN": 0.0, "PBEsol": 0.0, "RPBE": 0.0}}, {"defect": "P in place of Mo, with one Mo vacancy", "searched": {"PET-MAD": {"starts": 25, "forms": 6, "paths": 16}, "r²SCAN": {"forms": 2, "paths": 2}}, "forms": [{"form": "A", "P": {"neighbours_A": {"Mo": [2.65, 2.65, 2.66, 2.78, 2.78, 2.79, 2.88, 2.99, 2.99, 3.0, 3.25, 3.25, 3.25]}, "next_atom_beyond_those_A": 4.29, "Voronoi_volume_A3": 17.2, "from_the_nearest_Mo_site_A": 0.19, "Bader_charge_e": -0.99}, "emptiest_Mo_site_before_it_was_emptied": {"neighbours_A": {"Mo": [2.73, 2.73, 2.73, 2.73, 2.73, 2.73, 2.73, 2.73, 3.15, 3.15, 3.15, 3.15, 3.15, 3.15]}, "next_atom_beyond_those_A": 4.46, "Voronoi_volume_A3": 15.6}, "nearest_atom_to_that_site_now_A": 2.54, "P_to_that_A": 2.54, "over_the_lowest_form_eV": {"r²SCAN": 0.0}}, {"form": "B", "P": {"neighbours_A": {"Mo": [2.66, 2.66, 2.66, 2.66, 2.76, 2.76, 2.77, 2.77, 3.12, 3.13, 3.13, 3.13, 3.23]}, "next_atom_beyond_those_A": 4.37, "Voronoi_volume_A3": 15.7, "from_the_nearest_Mo_site_A": 0.08, "Bader_charge_e": -1.08}, "emptiest_Mo_site_before_it_was_emptied": {"neighbours_A": {"Mo": [2.73, 2.73, 2.73, 2.73, 2.73, 2.73, 2.73, 2.73, 3.15, 3.15, 3.15, 3.15, 3.15, 3.15]}, "next_atom_beyond_those_A": 4.46, "Voronoi_volume_A3": 15.6}, "nearest_atom_to_that_site_now_A": 2.7, "P_to_that_A": 3.07, "over_the_lowest_form_eV": {"r²SCAN": 0.15}}], "lowest_form_over_the_lowest_state_of_P_here_eV": {"r²SCAN": 2.67, "PBEsol": 2.69, "RPBE": 2.44}, "main_hops": [{"hop": 1, "between_forms": ["A", "A"], "atoms_that_move_A": [["P", 2.36]], "P_at_the_top": {"neighbours_A": {"Mo": [2.58, 2.58, 2.58, 2.58, 2.58, 2.59]}, "next_atom_beyond_those_A": 3.43, "Voronoi_volume_A3": 18.7, "Bader_charge_e": -0.85}, "top_over_its_two_ends_eV": {"r²SCAN": [0.28, 0.28]}, "top_over_the_lowest_form_eV": {"r²SCAN": 0.28}}, {"hop": 2, "between_forms": ["A", "B"], "atoms_that_move_A": [["Mo", 2.67]], "Mo_at_the_top": {"neighbours_A": {"Mo": [2.62, 2.62, 2.72, 2.73, 2.74], "P": [2.62]}, "next_atom_beyond_those_A": 3.14, "Voronoi_volume_A3": 19.2, "Bader_charge_e": 0.23}, "top_over_its_two_ends_eV": {"r²SCAN": [1.37, 1.22]}, "top_over_the_lowest_form_eV": {"r²SCAN": 1.37}}], "lowest_route_in_any_direction": {"hops_in_a_repeat": 5, "repeat_A": 2.74, "highest_hop": 2, "migration_barrier_eV": {"r²SCAN": 1.37, "PBEsol": 1.21, "RPBE": 1.18}}}, {"defect": "P as an interstitial, or on a site beside an interstitial Mo atom", "searched": {"PET-MAD": {"starts": 39, "forms": 2, "paths": 25}, "r²SCAN": {"forms": 1, "paths": 1}}, "forms": [{"form": "A", "P": {"neighbours_A": {"Mo": [2.16, 2.16, 2.31, 2.31, 2.31, 2.31]}, "next_atom_beyond_those_A": 3.55, "Voronoi_volume_A3": 11.5, "from_the_nearest_Mo_site_A": 1.58, "Bader_charge_e": -1.06}, "over_the_lowest_form_eV": {"r²SCAN": 0.0}}], "lowest_form_over_the_lowest_state_of_P_here_eV": {"r²SCAN": 3.84, "PBEsol": 4.06, "RPBE": 3.55}, "main_hops": [{"hop": 1, "between_forms": ["A", "A"], "atoms_that_move_A": [["P", 1.57]], "P_at_the_top": {"neighbours_A": {"Mo": [2.19, 2.2, 2.2, 2.21, 2.74, 2.76, 2.78, 2.81]}, "next_atom_beyond_those_A": 3.65, "Voronoi_volume_A3": 12.1, "Bader_charge_e": -0.94}, "top_over_its_two_ends_eV": {"r²SCAN": [0.38, 0.38]}, "top_over_the_lowest_form_eV": {"r²SCAN": 0.38}}], "lowest_route_in_any_direction": {"hops_in_a_repeat": 2, "repeat_A": 3.15, "highest_hop": 1, "migration_barrier_eV": {"r²SCAN": 0.38, "PBEsol": 0.3, "RPBE": 0.31}}}], "at_the_boundary": [{"defect": "P on a site", "searched": {"PET-MAD": {"starts": 34, "forms": 18}, "r²SCAN": {"forms": 1}}, "forms": [{"form": "A", "P": {"height_A": 0.18, "neighbours_A": {"Mo": [2.43, 2.47, 2.58, 2.6, 2.6, 2.6, 2.6, 2.84, 2.89, 3.03, 3.03]}, "next_atom_beyond_those_A": 4.18, "Voronoi_volume_A3": 13.8, "from_the_nearest_Mo_site_A": 0.21, "Bader_charge_e": -1.17}, "over_the_lowest_form_eV": {"r²SCAN": 0.0}}], "lowest_form_over_the_lowest_state_of_P_here_eV": {"r²SCAN": 0.0, "PBEsol": 0.0, "RPBE": 0.0}}, {"defect": "P in place of Mo, with one Mo vacancy", "not_calculated": "The learned potential put this defect's forms, and any routes that it found, over 1 eV above another's."}, {"defect": "P as an interstitial, or on a site beside an interstitial Mo atom", "searched": {"PET-MAD": {"starts": 236, "forms": 111, "paths": 1015}, "r²SCAN": {"forms": 12, "paths": 9, "further_tops_looked_at": 20}}, "forms": [{"form": "A", "P": {"height_A": 0.17, "neighbours_A": {"Mo": [2.35, 2.37, 2.38, 2.39, 2.39, 2.43, 2.44]}, "next_atom_beyond_those_A": 3.37, "Voronoi_volume_A3": 12.5, "from_the_nearest_Mo_site_A": 2.18, "Bader_charge_e": -1.21}, "over_the_lowest_form_eV": {"r²SCAN": 0.0}}, {"form": "B", "P": {"height_A": 1.38, "neighbours_A": {"Mo": [2.36, 2.38, 2.48, 2.52, 2.52, 2.63, 2.63, 2.69]}, "next_atom_beyond_those_A": 3.2, "Voronoi_volume_A3": 13.6, "from_the_nearest_Mo_site_A": 1.19, "Bader_charge_e": -1.09}, "Mo_atom_farthest_off_a_site": {"height_A": 0.81, "neighbours_A": {"Mo": [2.44, 2.52, 2.6, 2.71, 2.71, 2.91, 2.98, 2.98, 3.02, 3.03, 3.14]}, "next_atom_beyond_those_A": 3.81, "Voronoi_volume_A3": 15.9, "from_the_nearest_Mo_site_A": 1.39}, "P_to_that_A": 5.04, "host_atoms_well_off_their_sites": 2, "over_the_lowest_form_eV": {"r²SCAN": 0.19}}, {"form": "C", "P": {"height_A": 1.5, "neighbours_A": {"Mo": [2.25, 2.31, 2.41, 2.62, 2.66, 2.67, 2.81]}, "next_atom_beyond_those_A": 2.85, "Voronoi_volume_A3": 14.0, "from_the_nearest_Mo_site_A": 1.12, "Bader_charge_e": -1.05}, "Mo_atom_farthest_off_a_site": {"height_A": 0.69, "neighbours_A": {"P": [2.25], "Mo": [2.58, 2.61, 2.72, 2.82, 2.9, 2.93, 3.0]}, "next_atom_beyond_those_A": 3.05, "Voronoi_volume_A3": 16.1, "from_the_nearest_Mo_site_A": 1.14}, "P_to_that_A": 2.25, "host_atoms_well_off_their_sites": 1, "over_the_lowest_form_eV": {"r²SCAN": 0.75}}, {"form": "D", "P": {"height_A": 1.51, "neighbours_A": {"Mo": [2.6, 2.62, 2.62, 2.62, 2.62, 2.65, 2.78, 2.81, 2.92, 2.94, 3.15, 3.16, 3.39, 3.39]}, "next_atom_beyond_those_A": 4.29, "Voronoi_volume_A3": 14.8, "from_the_nearest_Mo_site_A": 0.05, "Bader_charge_e": -1.03}, "Mo_atom_farthest_off_a_site": {"height_A": 0.42, "neighbours_A": {"Mo": [2.46, 2.53, 2.55, 2.72, 2.72, 2.86, 2.99, 2.99, 3.03, 3.03, 3.09]}, "next_atom_beyond_those_A": 3.85, "Voronoi_volume_A3": 15.8, "from_the_nearest_Mo_site_A": 1.34}, "P_to_that_A": 4.29, "host_atoms_well_off_their_sites": 3, "over_the_lowest_form_eV": {"r²SCAN": 2.09}}], "lowest_form_over_the_lowest_state_of_P_here_eV": {"r²SCAN": 0.32, "PBEsol": 0.39, "RPBE": 0.24}, "main_hops": [{"hop": 1, "between_forms": ["C", "A"], "atoms_that_move_A": [["P", 2.41], ["Mo", 0.96]], "P_at_the_top": {"height_A": 1.06, "neighbours_A": {"Mo": [2.24, 2.32, 2.38, 2.49, 2.53, 2.75]}, "next_atom_beyond_those_A": 2.99, "Voronoi_volume_A3": 14.5, "Bader_charge_e": -1.02}, "top_over_its_two_ends_eV": {"r²SCAN": [0.26, 1.01]}, "top_over_the_lowest_form_eV": {"r²SCAN": 1.01}}, {"hop": 2, "between_forms": ["B", "D"], "atoms_that_move_A": [["Mo", 1.42], ["Mo", 1.42], ["Mo", 1.24], ["Mo", 1.23], ["Mo", 1.22], ["P", 1.21]], "P_at_the_top": {"height_A": 1.59, "neighbours_A": {"Mo": [2.47, 2.6, 2.61, 2.61, 2.61, 2.64, 2.77, 2.78, 2.95, 3.01, 3.02]}, "next_atom_beyond_those_A": 3.55, "Voronoi_volume_A3": 14.8, "Bader_charge_e": -1.05}, "top_over_its_two_ends_eV": {"r²SCAN": [3.03, 1.13]}, "top_over_the_lowest_form_eV": {"r²SCAN": 3.22}}], "lowest_route_along_[1-10]": {"hops_in_a_repeat": 3, "repeat_A": {"[1-10]": 4.46, "[33-2]": 0.0}, "highest_hop": 1, "migration_barrier_eV": {"r²SCAN": 1.01, "PBEsol": 0.99, "RPBE": 0.96}}, "lowest_route_along_[33-2]": {"hops_in_a_repeat": 9, "repeat_A": {"[1-10]": 6.68, "[33-2]": 7.39}, "highest_hop": 2, "migration_barrier_eV": {"r²SCAN": 3.22, "PBEsol": 3.08, "RPBE": 3.04}}}], "result": {"in the perfect crystal": {"carried_in_r²SCAN_by": "P in place of Mo, with one Mo vacancy", "activation_energy_eV": {"r²SCAN": 4.04, "PBEsol": 3.9, "RPBE": 3.62}}, "along [1-10]": {"carried_in_r²SCAN_by": "P as an interstitial, or on a site beside an interstitial Mo atom", "activation_energy_eV": {"r²SCAN": 1.33, "PBEsol": 1.37, "RPBE": 1.2}}, "along [33-2]": {"carried_in_r²SCAN_by": "P as an interstitial, or on a site beside an interstitial Mo atom", "activation_energy_eV": {"r²SCAN": 3.54, "PBEsol": 3.47, "RPBE": 3.29}}, "segregation_energy_eV_negative_if_bound": {"r²SCAN": -2.22, "PBEsol": -2.04, "RPBE": -2.02}, "easiest_top_over_the_lowest_state_in_the_perfect_crystal_eV": {"r²SCAN": -0.89, "PBEsol": -0.67, "RPBE": -0.82}, "easiest_direction_less_the_perfect_crystal_eV": {"r²SCAN": -2.71, "PBEsol": -2.53, "RPBE": -2.42}, "agreement": "The methods agree on the sign. In r²SCAN, PBEsol and RPBE the activation energy is lower along the boundary. They span 0.29 eV, or 11% of the largest.", "with_the_segregation_energy_counted": {"about": "That difference plus the segregation energy is the change in the activation energy of the flux of P, while it's dilute and in equilibrium with the perfect crystal. A strongly bound one soon fills its sites, and then gains less.", "easiest_direction_less_the_perfect_crystal_eV": {"r²SCAN": -4.93, "PBEsol": -4.57, "RPBE": -4.44}, "agreement": "The methods agree on the sign. In r²SCAN, PBEsol and RPBE that flux has a lower activation energy along the boundary. They span 0.49 eV, or 10% of the largest."}, "log10_rates": {"about": "The common logarithm of (kT/h) exp(−E/kT), per second, with that activation energy as E. The prefactor is assumed, and entropies and correlation are left out, so it may be off by a few powers of ten.", "at_100_C": {"easiest direction": {"r²SCAN": -5.1, "PBEsol": -5.6, "RPBE": -3.3, "spread": 2.3}, "perfect crystal": {"r²SCAN": -41.7, "PBEsol": -39.8, "RPBE": -36.0, "spread": 5.7}}, "at_400_C": {"easiest direction": {"r²SCAN": 3.2, "PBEsol": 2.9, "RPBE": 4.2, "spread": 1.3}, "perfect crystal": {"r²SCAN": -17.1, "PBEsol": -16.1, "RPBE": -14.0, "spread": 3.1}}}}, "structures": {"of": "P as an interstitial, or on a site beside an interstitial Mo atom, at the boundary, relaxed in r²SCAN", "cell_A": [[6.6838, 7.3892, 0.0], [-6.6838, 7.3892, 0.0], [0.0, 0.0, 27.1508]], "boundary_at_z_A": 13.58, "symbols": "Mo Mo Mo Mo Mo Mo Mo Mo Mo Mo Mo Mo Mo Mo Mo Mo Mo Mo Mo Mo Mo Mo Mo Mo Mo Mo Mo Mo Mo Mo Mo Mo Mo Mo Mo Mo Mo Mo Mo Mo Mo Mo Mo Mo Mo Mo Mo Mo Mo Mo Mo Mo Mo Mo Mo Mo Mo Mo Mo Mo Mo Mo Mo Mo Mo Mo Mo Mo Mo Mo Mo Mo Mo Mo Mo Mo Mo Mo Mo Mo Mo Mo Mo Mo Mo Mo Mo Mo Mo Mo Mo Mo Mo Mo Mo Mo Mo Mo Mo Mo Mo Mo Mo Mo Mo Mo Mo Mo Mo Mo Mo Mo Mo Mo Mo Mo Mo Mo Mo Mo Mo Mo Mo Mo Mo Mo Mo Mo Mo Mo Mo Mo Mo Mo Mo Mo Mo Mo Mo Mo Mo Mo Mo Mo Mo Mo Mo Mo Mo Mo Mo Mo Mo Mo Mo Mo Mo Mo Mo Mo Mo Mo Mo Mo Mo Mo Mo Mo P", "lowest_form_A": [[-1.11, 7.18, 0.16], [-1.11, 4.39, 0.2], [3.34, 1.75, 0.41], [1.11, 6.43, 1.46], [1.11, 3.72, 1.67], [1.11, 1.04, 25.18], [1.11, 3.63, 25.9], [1.11, 6.36, 26.04], [-3.34, 14.56, 0.16], [-3.34, 11.78, 0.2], [1.11, 9.14, 0.41], [-1.11, 13.82, 1.46], [-1.11, 11.11, 1.67], [-1.11, 8.43, 25.18], [-1.11, 11.02, 25.9], [-1.11, 13.75, 26.04], [1.11, 14.56, 0.16], [1.11, 11.78, 0.2], [5.57, 9.14, 0.41], [3.34, 13.82, 1.46], [3.34, 11.11, 1.67], [3.34, 8.43, 25.18], [3.34, 11.02, 25.9], [3.34, 13.75, 26.04], [1.11, 1.13, 2.28], [-1.12, 5.72, 2.74], [3.34, 3.08, 3.08], [3.34, 0.4, 3.65], [1.11, 5.05, 4.14], [1.11, 2.41, 4.56], [-1.11, 7.09, 5.06], [-1.11, 4.4, 5.54], [3.34, 1.74, 5.98], [1.12, 6.43, 6.46], [1.12, 3.74, 6.95], [1.12, 1.05, 7.43], [-1.11, 5.74, 7.91], [3.35, 3.07, 8.37], [3.35, 0.39, 8.82], [1.12, 5.06, 9.32], [1.12, 2.4, 9.76], [-1.1, 7.08, 10.23], [-1.11, 4.39, 10.83], [3.35, 1.74, 11.17], [1.12, 6.4, 11.52], [1.12, 3.65, 12.19], [1.12, 0.97, 12.45], [3.37, 0.21, 13.74], [3.39, 2.91, 13.76], [-1.26, 5.62, 13.81], [1.12, 0.96, 15.04], [1.12, 3.63, 15.32], [1.12, 6.36, 15.99], [3.34, 1.68, 16.35], [-1.11, 4.34, 16.69], [-1.11, 7.01, 17.27], [1.12, 2.34, 17.74], [1.12, 4.99, 18.2], [3.34, 0.32, 18.68], [3.35, 2.99, 19.15], [-1.11, 5.67, 19.6], [1.12, 0.97, 20.08], [1.12, 3.66, 20.56], [1.11, 6.35, 21.05], [3.34, 1.66, 21.53], [-1.11, 4.32, 21.98], [-1.11, 7.0, 22.44], [1.11, 2.32, 22.95], [1.11, 4.95, 23.4], [3.34, 0.32, 23.84], [3.34, 2.98, 24.48], [-1.11, 5.63, 24.77], [-1.11, 8.52, 2.28], [-3.34, 13.11, 2.74], [1.11, 10.46, 3.08], [1.11, 7.8, 3.65], [-1.12, 12.44, 4.14], [-1.11, 9.8, 4.56], [-3.34, 14.48, 5.06], [-3.34, 11.79, 5.54], [1.11, 9.13, 5.98], [-1.11, 13.82, 6.47], [-1.11, 11.13, 6.95], [-1.11, 8.44, 7.43], [-3.34, 13.13, 7.91], [1.12, 10.47, 8.36], [1.12, 7.79, 8.81], [-1.11, 12.46, 9.34], [-1.11, 9.83, 9.78], [-3.35, 14.47, 10.23], [-3.34, 11.78, 10.83], [1.12, 9.18, 11.15], [-1.13, 13.73, 11.58], [-1.11, 11.16, 12.29], [-1.1, 8.44, 12.45], [1.12, 7.79, 13.75], [1.12, 10.46, 13.78], [-3.18, 13.0, 13.82], [-1.11, 8.4, 15.06], [-1.12, 11.09, 15.25], [-1.12, 13.68, 15.9], [1.12, 9.12, 16.36], [-3.34, 11.72, 16.69], [-3.34, 14.4, 17.27], [-1.11, 9.76, 17.74], [-1.11, 12.39, 18.17], [1.12, 7.72, 18.7], [1.12, 10.4, 19.15], [-3.34, 13.06, 19.6], [-1.11, 8.36, 20.08], [-1.11, 11.05, 20.56], [-1.11, 13.73, 21.04], [1.12, 9.05, 21.54], [-3.34, 11.71, 21.98], [-3.34, 14.38, 22.44], [-1.11, 9.72, 22.95], [-1.12, 12.34, 23.4], [1.11, 7.71, 23.84], [1.11, 10.37, 24.48], [-3.34, 13.02, 24.77], [3.34, 8.52, 2.28], [1.11, 13.11, 2.74], [5.57, 10.46, 3.08], [5.57, 7.79, 3.65], [3.34, 12.44, 4.14], [3.34, 9.8, 4.56], [1.11, 14.48, 5.06], [1.11, 11.8, 5.54], [5.57, 9.13, 5.98], [3.34, 13.82, 6.47], [3.34, 11.13, 6.95], [3.34, 8.44, 7.43], [1.12, 13.13, 7.91], [5.57, 10.46, 8.37], [5.57, 7.78, 8.82], [3.34, 12.46, 9.34], [3.34, 9.83, 9.78], [1.12, 14.46, 10.23], [1.12, 11.82, 10.87], [5.57, 9.13, 11.17], [3.36, 13.73, 11.58], [3.34, 11.16, 12.29], [3.34, 8.45, 12.45], [5.55, 7.6, 13.74], [5.53, 10.3, 13.76], [1.12, 13.05, 14.01], [3.35, 8.4, 15.06], [3.35, 11.1, 15.25], [3.36, 13.68, 15.9], [5.57, 9.07, 16.34], [1.12, 11.74, 16.67], [1.12, 14.4, 17.26], [3.34, 9.76, 17.74], [3.34, 12.39, 18.17], [5.57, 7.71, 18.68], [5.57, 10.38, 19.15], [1.12, 13.05, 19.59], [3.34, 8.36, 20.08], [3.34, 11.05, 20.56], [3.34, 13.73, 21.04], [5.57, 9.05, 21.53], [1.11, 11.71, 21.98], [1.11, 14.38, 22.44], [3.34, 9.72, 22.95], [3.34, 12.34, 23.4], [5.57, 7.7, 23.84], [5.57, 10.37, 24.48], [1.12, 13.02, 24.77], [1.12, 5.41, 13.75]], "top_of_the_easiest_route_A": [[-1.11, 7.18, 0.16], [-1.11, 4.39, 0.2], [3.34, 1.75, 0.41], [1.11, 6.43, 1.46], [1.11, 3.72, 1.67], [1.11, 1.04, 25.18], [1.11, 3.63, 25.9], [1.11, 6.36, 26.04], [-3.34, 14.56, 0.16], [-3.34, 11.78, 0.2], [1.11, 9.14, 0.41], [-1.11, 13.82, 1.46], [-1.11, 11.11, 1.67], [-1.11, 8.43, 25.18], [-1.11, 11.02, 25.9], [-1.11, 13.75, 26.04], [1.11, 14.56, 0.16], [1.11, 11.78, 0.2], [5.57, 9.14, 0.41], [3.34, 13.82, 1.46], [3.34, 11.11, 1.67], [3.34, 8.43, 25.18], [3.34, 11.02, 25.9], [3.34, 13.75, 26.04], [1.13, 1.14, 2.28], [-1.1, 5.73, 2.74], [3.36, 3.08, 3.08], [3.36, 0.42, 3.65], [1.14, 5.06, 4.14], [1.14, 2.42, 4.56], [-1.08, 7.11, 5.05], [-1.08, 4.42, 5.53], [3.38, 1.76, 5.98], [1.16, 6.46, 6.46], [1.16, 3.76, 6.95], [1.16, 1.08, 7.42], [-1.06, 5.77, 7.9], [3.4, 3.1, 8.37], [3.4, 0.43, 8.82], [1.18, 5.1, 9.31], [1.18, 2.45, 9.78], [-1.03, 7.13, 10.2], [-1.03, 4.42, 10.76], [3.4, 1.78, 11.17], [1.32, 6.42, 11.53], [1.21, 3.73, 12.26], [1.19, 1.02, 12.47], [3.42, 0.13, 13.75], [3.35, 2.96, 13.76], [-0.71, 5.86, 12.93], [1.1, 0.96, 15.05], [1.11, 3.68, 15.22], [1.07, 6.26, 15.88], [3.3, 1.67, 16.34], [-1.17, 4.29, 16.78], [-1.16, 6.98, 17.3], [1.07, 2.34, 17.74], [1.08, 4.97, 18.17], [3.28, 0.3, 18.72], [3.3, 2.97, 19.15], [-1.16, 5.64, 19.63], [1.07, 0.95, 20.09], [1.08, 3.64, 20.57], [1.08, 6.32, 21.04], [3.31, 1.64, 21.54], [-1.14, 4.3, 21.99], [-1.14, 6.98, 22.45], [1.09, 2.31, 22.95], [1.1, 4.93, 23.4], [3.33, 0.31, 23.84], [3.33, 2.98, 24.48], [-1.12, 5.62, 24.78], [-1.1, 8.53, 2.27], [-3.33, 13.12, 2.74], [1.13, 10.47, 3.08], [1.13, 7.81, 3.64], [-1.09, 12.45, 4.14], [-1.09, 9.81, 4.56], [-3.31, 14.5, 5.06], [-3.31, 11.81, 5.53], [1.15, 9.15, 5.98], [-1.08, 13.84, 6.47], [-1.07, 11.15, 6.95], [-1.06, 8.48, 7.41], [-3.29, 13.16, 7.9], [1.16, 10.5, 8.37], [1.17, 7.83, 8.82], [-1.06, 12.49, 9.34], [-1.06, 9.86, 9.77], [-3.27, 14.52, 10.22], [-3.26, 11.81, 10.86], [1.18, 9.21, 11.17], [-1.07, 13.77, 11.58], [-1.08, 11.21, 12.3], [-1.06, 8.53, 12.45], [1.17, 7.69, 13.74], [1.1, 10.42, 13.78], [-3.35, 13.02, 13.96], [-1.13, 8.28, 15.07], [-1.15, 11.02, 15.24], [-1.16, 13.64, 15.86], [1.05, 9.02, 16.36], [-3.38, 11.68, 16.66], [-3.4, 14.35, 17.24], [-1.17, 9.71, 17.75], [-1.17, 12.36, 18.16], [1.07, 7.66, 18.69], [1.06, 10.35, 19.16], [-3.38, 13.02, 19.59], [-1.15, 8.33, 20.09], [-1.15, 11.02, 20.57], [-1.15, 13.71, 21.04], [1.08, 9.02, 21.53], [-3.37, 11.69, 21.98], [-3.36, 14.36, 22.44], [-1.14, 9.7, 22.95], [-1.13, 12.32, 23.4], [1.1, 7.69, 23.84], [1.1, 10.36, 24.48], [-3.35, 13.01, 24.77], [3.35, 8.53, 2.28], [1.12, 13.12, 2.74], [5.58, 10.47, 3.08], [5.59, 7.8, 3.65], [3.36, 12.45, 4.14], [3.37, 9.81, 4.56], [1.14, 14.5, 5.06], [1.14, 11.82, 5.54], [5.61, 9.15, 5.99], [3.38, 13.84, 6.47], [3.38, 11.15, 6.95], [3.39, 8.47, 7.42], [1.16, 13.16, 7.91], [5.62, 10.49, 8.36], [5.62, 7.82, 8.83], [3.4, 12.49, 9.32], [3.4, 9.87, 9.78], [1.16, 14.5, 10.23], [1.17, 11.84, 10.88], [5.63, 9.19, 11.18], [3.39, 13.79, 11.54], [3.38, 11.23, 12.32], [3.42, 8.49, 12.45], [5.6, 7.62, 13.72], [5.59, 10.41, 13.79], [1.08, 13.04, 14.05], [3.33, 8.31, 15.04], [3.17, 10.92, 15.36], [3.18, 13.7, 16.05], [5.52, 9.04, 16.34], [1.03, 11.68, 16.71], [1.02, 14.38, 17.29], [3.28, 9.69, 17.77], [3.27, 12.34, 18.24], [5.52, 7.67, 18.68], [5.53, 10.36, 19.16], [1.06, 13.02, 19.61], [3.31, 8.32, 20.08], [3.31, 11.02, 20.58], [3.3, 13.71, 21.06], [5.54, 9.02, 21.53], [1.08, 11.69, 21.99], [1.09, 14.37, 22.45], [3.32, 9.7, 22.95], [3.32, 12.32, 23.4], [5.56, 7.69, 23.84], [5.56, 10.36, 24.49], [1.1, 13.01, 24.78], [-2.02, 5.23, 14.63]]}, "notes_on_the_results": {"doubts": ["For P as an interstitial, or on a site beside an interstitial Mo atom, at the boundary: its highest hop along [33-2] moves 6 atoms at once, by 7.7 Å in all, in a cell only 10.0 Å wide, so its barrier may depend on that width."]}, "run_times": ["search for forms and paths on the learned potential PET-MAD, 17 runs (127 to 169 atoms): 3 to 1,375 s each on 8 vCPUs (AMD EPYC, Intel Xeon).", "search for forms and paths on the learned potential PET-MAD, 2 runs (167 to 169 atoms): 4,529 to 10,036 s each on 16 vCPUs (AMD EPYC).", "force constants on the learned potential PET-MAD, from which DFT's optimiser starts, 10 runs (168 to 169 atoms): 35 to 197 s each on 8 vCPUs (AMD EPYC, Intel Xeon).", "r²SCAN relaxations of forms, paths and saddles in the DFT code, 12 runs (168 to 169 atoms): 19 to 201 s each on one H100.", "r²SCAN single point, with a search for lower electronic states, in the DFT code, 14 runs (127 to 169 atoms): 32 to 57 s each on one H100.", "PBEsol stresses of the perfect crystal, for its lattice, in the DFT code (1 atoms): 5 s on 16 vCPUs (AMD EPYC).", "PBEsol single point, with a search for lower electronic states, in the DFT code, 9 runs (127 to 169 atoms): 22 to 29 s each on one H100.", "RPBE stresses of the perfect crystal, for its lattice, in the DFT code (1 atoms): 4 s on 16 vCPUs (AMD EPYC).", "RPBE single point, with a search for lower electronic states, in the DFT code, 9 runs (127 to 169 atoms): 16 to 28 s each on one H100.", "r²SCAN single point, with a search for lower electronic states, in the DFT code (168 atoms): 50 s on one H200.", "PBEsol single point, with a search for lower electronic states, in the DFT code (168 atoms): 21 s on one H200.", "RPBE single point, with a search for lower electronic states, in the DFT code (168 atoms): 23 s on one H200.", "r²SCAN relaxations of forms, paths and saddles in the DFT code, 7 runs (127 to 129 atoms): 489 to 1,175 s each on 8 vCPUs (AMD EPYC 9755).", "r²SCAN single point, with a search for lower electronic states, in the DFT code (128 atoms): 265 s on 16 vCPUs (AMD EPYC).", "PBEsol single point, with a search for lower electronic states, in the DFT code (128 atoms): 143 s on 16 vCPUs (AMD EPYC).", "RPBE single point, with a search for lower electronic states, in the DFT code (128 atoms): 108 s on 16 vCPUs (AMD EPYC)."]}